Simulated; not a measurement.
{"formula": "Gd4Ni6Al23", "space_group": "C2/m", "property": "altermagnetism and spin splitting", "method": {"name": "r²SCAN", "program": "dft", "known_error": "Its classing of a given order agreed with a second analysis for all 137 antiferromagnets in our tests, so it is as sure as the calculated order and structure."}, "notes": ["The remaining notes are on the crystal's structure and ground state.", "r²SCAN can choose the wrong magnetic order in a metal."], "values": {"is_altermagnet": false, "largest_spin_moment_within_a_sphere_μB": 7.14}, "structure": {"cell": {"a": 15.812, "b": 4.064, "c": 18.182, "beta": 112.97}, "sites": [["Gd", "4i", 0.2646, 0, 0.718], ["Gd", "4i", 0.428, 0, 0.0934], ["Ni", "4i", 0.0073, 0, 0.6355], ["Ni", "4i", 0.227, 0, 0.8984], ["Ni", "4i", 0.3107, 0, 0.4326], ["Al", "2a", 0, 0, 0], ["Al", "4i", 0.0808, 0, 0.1872], ["Al", "4i", 0.09, 0, 0.5501], ["Al", "4i", 0.0907, 0, 0.7794], ["Al", "4i", 0.1446, 0, 0.3581], ["Al", "4i", 0.2023, 0, 0.0209], ["Al", "4i", 0.2549, 0, 0.5459], ["Al", "4i", 0.2758, 0, 0.1759], ["Al", "4i", 0.3766, 0, 0.9045], ["Al", "4i", 0.3913, 0, 0.3384], ["Al", "4i", 0.4316, 0, 0.5602], ["Al", "4i", 0.4679, 0, 0.7178]], "relaxed_in": "r²SCAN", "starting_structure": "a calculated one from the Open Quantum Materials Database"}, "ground_state": {"method": "r²SCAN", "program": "dft", "energy_above_hull_meV_per_atom": 1, "magnetic_order": "antiferromagnetic"}, "notes_on_the_results": {"notes": ["In the calculated order, spins are parallel out to 4.06 Å, and opposed in all of the Gd1–Gd2 pairs at 4.73 Å and in all of the Gd2–Gd2 pairs at 4.77 Å. An element's sites are numbered as they come in the structure. The real crystal's pattern can be another.", "It isn't an altermagnet, since a translation takes one spin's atoms to the other's, which makes the two spins' bands the same at every k-point. None of the orders that were searched is one."]}}